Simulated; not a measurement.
{"material": "Fd-3m LaPt₂(111) on Pnma IrSi(010)", "family": "joints between two conductors", "design": {"substrate": "IrSi", "film": "LaPt2", "fit": 1}, "method": "One abrupt interface between two stoichiometric slabs in vacuum, at 0 K, with the film strained to the substrate. Indices are on the axes of each space group's standard setting. Each crystal was relaxed beforehand in r²SCAN+rVV10 in VASP. The learned potential PET-MAD ranked its faces and endings, and with D3 chose the arrangement, and but for magnetic metals and some other magnets set the film's thinning and inner displacements and each slab's far face, which DFT holds as they are. r²SCAN+rVV10 in our DFT code (PAW, 480 eV, dipole correction) relaxed up to 6 Å on each side of the interface, and the same atoms of each slab alone, for up to three pairs of endings. The values are those of the pair with the highest work of separation less the cost of its two cuts, which is the potential's less what the bare slabs gain in DFT.", "check_against_measurements": {"summary": "The works were compared with published values for 30 pairs. The 6 pairs of solid elements, whose values rest on estimated surface energies, were 0.27 J/m² off (root mean square), but the 24 of a metal on a carbide, nitride or boride, mostly measured as liquid drops and then raised by 28% (the median by which the solid metals' calculated surface energies exceed their liquids' measured surface tensions), were 1.3 J/m² too high on average, and their differences hardly beat predicting none (1.15 against 1.26 J/m²). The work functions of 41 faces, nearly all of elements, were 0.31 eV off, and 0.11 eV too low on average. Works between other compounds, and the distance, are unchecked. About a fifth of the library was added after this comparison: most of its magnets, ordered alloys and semimetals, every crystal of over 24 atoms, and those with Pr, Nd or a noble gas.", "properties": {"work of separation": {"bar": "missed, with an error in a change of 1.18 J/m², against a bar of 0.45 and 1.44 for predicting no change", "least_change_taken_as_resolved": "1.45 J/m²"}, "contact potential": {"bar": "missed, with an error in a change of 0.41 eV, against a bar of 0.30 and 0.82 for predicting no change", "least_change_taken_as_resolved": "0.45 eV"}}}, "warnings": ["Nothing tests how far the two crystals would react in time, or whether this interface could be grown. Other faces, endings or oxygen contents can give very different values."], "substrate": {"formula": "IrSi", "space_group": "Pnma", "lattice_lengths_A": [5.529, 3.248, 6.244], "face": "(010)", "cells_in_the_ending": 1, "outer_planes_before_relaxing": "Ir₂Si₂, Ir₂Si₂ at 1.6 Å", "on_the_relaxed_bare_face": "each element's outermost atom lies at a depth of 0.0 Å for Si and 0.1 Å for Ir", "bare_work_function_eV": 4.99}, "film": {"formula": "LaPt2", "space_group": "Fd-3m", "lattice_lengths_A": [7.801, 7.801, 7.801], "face": "(111)", "cells_in_the_ending": 1, "outer_planes_before_relaxing": "Pt, La at 0.6 Å, Pt₃ at 2.3 Å", "on_the_relaxed_bare_face": "each element's outermost atom lies at a depth of 0.0 Å for Pt and 0.3 Å for La", "note": "The lattice lengths are the unstrained crystal's, and the bare levels the strained film's.", "bare_work_function_eV": 3.95}, "fit": "4 cells of LaPt₂(111) on 3 of IrSi(010), with [10-1] along [100], in 103.6 Å² and 168 atoms; the film is strained by +0.2% and −2.0% in the plane and +1.0% along its normal", "values": {"work_of_separation_J_per_m2": 3.35, "shortest_distance_across_A": 2.31, "contact_potential_eV": -1.05}, "standard_errors": {}, "definitions": {"work_of_separation_J_per_m2": "The energy to part the interface into two relaxed slabs, with the film still strained.", "shortest_distance_across_A": "The shortest distance between an atom of the substrate and one of the film.", "contact_potential_eV": "The film's work function less the substrate's, on the bare faces that join."}, "search": ["the learned potential PET-MAD, with D3's dispersion, relaxed 30 placings of 3 pairs of endings, and has a work of separation of 3.41 J/m² for this one", "IrSi ends, before relaxing and in one cell of its face, in Ir₂Si₂, Ir₂Si₂ at 1.6 Å", "LaPt₂ ends, before relaxing and in one cell of its face, in Pt, La at 0.6 Å, Pt₃ at 2.3 Å"], "other_endings": ["in the same DFT with LaPt₂ ending in La, Pt at 0.6 Å, La at 1.1 Å, Pt₃ at 2.8 Å, which ranks 0.12 J/m² behind: contact potential −1.61 eV and work of separation 3.38 J/m², with a bare work function of 3.38 eV for LaPt₂ and Pt–Si nearest across (its joined cell's furthest atom, of La, moved 1.11 Å)", "in the same DFT with LaPt₂ ending in La, Pt₃ at 1.7 Å, which ranks 1.23 J/m² behind: contact potential −2.63 eV and work of separation 2.12 J/m², with a bare work function of 2.36 eV for LaPt₂ and Pt–Si nearest across (its joined cell's furthest atom, of Si, moved 0.59 Å)"], "bonding": "shortest distance across 2.31 Å (Pt–Si, the film's atom first); contacts within 1.17 times their covalent radii and 0.7 Å of both atoms' shortest: Pt–Si 5.8 per nm² at 2.31–2.52 Å, Pt–Ir 4.8 per nm² at 2.76–3.02 Å, La–Ir 7.7 per nm² at 2.76–3.63 Å, La–Si 5.8 per nm² at 3.01–3.64 Å", "structure": {"cell_A": [[5.529, 0.0, 0.0], [0.0, 18.731, 0.0], [0.0, 0.0, 40.32]], "symbols": "Ir Ir Si Si Ir Ir Si Si Ir Ir Si Si Ir Ir Si Si Ir Ir Si Si Ir Ir Si Si Ir Ir Si Si Ir Ir Si Si Ir Ir Si Si Ir Ir Si Si Ir Ir Si Si Ir Ir Si Si Ir Ir Si Si Ir Ir Si Si Ir Ir Si Si Ir Ir Si Si Ir Ir Si Si Ir Ir Si Si Ir Ir Si Si Ir Ir Si Si Ir Ir Si Si Ir Ir Si Si Ir Ir Si Si Ir Ir Si Si La Pt Pt Pt La Pt La Pt Pt Pt La Pt La Pt Pt Pt La Pt La Pt Pt Pt La Pt La Pt Pt Pt La Pt La Pt Pt Pt La Pt La Pt Pt Pt La Pt La Pt Pt Pt La Pt La Pt Pt Pt La Pt La Pt Pt Pt La Pt La Pt Pt Pt La Pt La Pt Pt Pt La Pt", "substrate_atoms": 96, "positions_from_the_learned_potential_A": [[2.85, 1.86, 7.27], [0.09, 1.27, 7.28], [3.8, 5.99, 7.16], [1.04, 3.38, 7.16], [2.78, 4.44, 8.58], [0.02, 4.92, 8.58], [1.76, 0.39, 8.7], [4.52, 2.73, 8.7], [2.75, 1.84, 10.36], [5.52, 1.28, 10.36], [3.77, 5.81, 10.33], [1.01, 3.56, 10.33], [2.75, 4.4, 11.96], [5.51, 4.97, 11.96], [1.76, 0.4, 11.96], [4.53, 2.72, 11.96], [2.77, 1.83, 13.56], [0.01, 1.26, 13.53], [3.76, 5.9, 13.58], [1.01, 3.52, 13.56], [2.72, 4.42, 15.15], [5.48, 5.0, 15.16], [1.77, 0.26, 15.1], [4.49, 2.79, 15.07], [2.77, 1.79, 16.59], [0.01, 1.26, 16.49], [3.74, 5.76, 16.89], [0.97, 3.4, 16.7], [2.63, 4.2, 18.23], [5.38, 4.67, 18.26], [2.23, 0.54, 18.48], [4.47, 2.32, 18.34], [2.85, 8.1, 7.27], [0.09, 7.52, 7.28], [3.8, 12.24, 7.16], [1.04, 9.62, 7.16], [2.78, 10.69, 8.58], [0.02, 11.17, 8.58], [1.76, 6.64, 8.7], [4.52, 8.98, 8.7], [2.75, 8.08, 10.36], [5.52, 7.53, 10.36], [3.77, 12.05, 10.33], [1.01, 9.8, 10.33], [2.75, 10.64, 11.96], [5.51, 11.21, 11.96], [1.76, 6.64, 11.96], [4.53, 8.97, 11.96], [2.71, 8.11, 13.61], [5.48, 7.61, 13.66], [3.74, 12.05, 13.66], [0.99, 9.86, 13.68], [2.74, 10.68, 15.36], [5.52, 11.3, 15.36], [1.73, 6.68, 15.23], [4.45, 8.98, 15.3], [2.68, 8.0, 17.06], [5.46, 7.49, 17.0], [3.78, 12.26, 16.93], [0.99, 9.72, 16.91], [2.65, 10.69, 18.34], [5.38, 11.21, 18.33], [1.62, 6.33, 18.35], [4.39, 8.99, 18.44], [2.85, 14.34, 7.27], [0.09, 13.76, 7.28], [3.8, 18.48, 7.16], [1.04, 15.86, 7.16], [2.78, 16.93, 8.58], [0.02, 17.41, 8.58], [1.76, 12.88, 8.7], [4.52, 15.22, 8.7], [2.75, 14.33, 10.36], [5.52, 13.77, 10.36], [3.77, 18.3, 10.33], [1.01, 16.04, 10.33], [2.75, 16.89, 11.96], [5.51, 17.45, 11.96], [1.76, 12.88, 11.96], [4.53, 15.21, 11.96], [2.75, 14.27, 13.6], [5.5, 13.76, 13.6], [3.8, 18.29, 13.57], [1.0, 15.95, 13.57], [2.8, 16.79, 15.16], [0.03, 17.36, 15.17], [1.71, 13.08, 15.4], [4.56, 15.07, 15.37], [2.76, 14.39, 17.16], [5.51, 14.03, 17.35], [3.81, 18.25, 16.74], [1.11, 16.22, 16.99], [2.88, 16.97, 18.53], [0.12, 17.95, 18.4], [1.61, 12.81, 18.68], [4.91, 15.76, 18.86], [1.3, 11.56, 33.16], [5.48, 13.87, 31.64], [2.7, 13.91, 31.64], [4.06, 11.53, 31.64], [1.31, 11.55, 29.87], [4.08, 13.12, 29.36], [1.31, 14.7, 28.78], [2.7, 12.35, 27.1], [5.46, 12.35, 27.1], [4.08, 14.69, 27.09], [1.3, 14.67, 25.34], [1.33, 11.65, 24.85], [4.07, 13.19, 24.04], [5.51, 10.8, 22.66], [2.73, 10.85, 22.62], [1.3, 13.16, 22.53], [4.11, 13.09, 20.41], [1.19, 14.64, 20.18], [4.07, 6.88, 33.16], [2.72, 9.19, 31.64], [5.46, 9.22, 31.64], [1.3, 6.85, 31.64], [4.07, 6.87, 29.87], [1.31, 8.44, 29.36], [4.07, 10.01, 28.78], [5.46, 7.67, 27.1], [2.69, 7.67, 27.1], [1.31, 10.01, 27.09], [4.08, 10.05, 25.39], [4.09, 6.9, 24.89], [1.32, 8.49, 24.11], [2.71, 6.17, 22.67], [5.49, 6.21, 22.63], [4.07, 8.49, 22.68], [1.44, 8.72, 20.4], [4.21, 9.99, 20.52], [1.3, 2.2, 33.16], [5.48, 4.51, 31.64], [2.7, 4.54, 31.64], [4.06, 2.17, 31.64], [1.31, 2.19, 29.87], [4.08, 3.76, 29.36], [1.31, 5.33, 28.78], [2.7, 2.99, 27.1], [5.46, 2.99, 27.1], [4.08, 5.33, 27.09], [1.3, 5.36, 25.4], [1.29, 2.18, 24.86], [4.06, 3.8, 24.24], [5.39, 1.5, 22.59], [2.63, 1.5, 22.59], [1.28, 3.83, 22.68], [4.1, 3.98, 20.84], [1.4, 5.46, 20.46], [4.07, 16.24, 33.16], [2.72, 18.56, 31.64], [5.46, 18.59, 31.64], [1.3, 16.21, 31.64], [4.07, 16.24, 29.87], [1.31, 17.81, 29.36], [4.07, 0.65, 28.78], [5.46, 17.03, 27.1], [2.69, 17.04, 27.1], [1.31, 0.65, 27.09], [4.05, 0.64, 25.36], [4.05, 16.24, 24.81], [1.29, 17.82, 24.24], [2.67, 15.48, 22.48], [5.42, 15.5, 22.52], [4.0, 17.88, 22.6], [1.15, 17.85, 20.97], [3.9, 0.88, 20.21]], "relaxed_positions_A": [[2.85, 1.86, 7.27], [0.09, 1.27, 7.28], [3.8, 5.99, 7.16], [1.04, 3.38, 7.16], [2.78, 4.44, 8.58], [0.02, 4.92, 8.58], [1.76, 0.39, 8.7], [4.52, 2.73, 8.7], [2.75, 1.84, 10.36], [5.52, 1.28, 10.36], [3.77, 5.81, 10.33], [1.01, 3.56, 10.33], [2.75, 4.4, 11.96], [5.51, 4.97, 11.96], [1.76, 0.4, 11.96], [4.53, 2.72, 11.96], [2.78, 1.85, 13.57], [0.03, 1.26, 13.55], [3.74, 5.91, 13.58], [0.99, 3.53, 13.56], [2.71, 4.42, 15.15], [5.47, 5.0, 15.18], [1.78, 0.26, 15.08], [4.49, 2.8, 15.08], [2.78, 1.81, 16.58], [0.02, 1.24, 16.48], [3.73, 5.78, 16.87], [0.96, 3.4, 16.7], [2.6, 4.21, 18.22], [5.37, 4.69, 18.24], [2.24, 0.53, 18.46], [4.47, 2.34, 18.34], [2.85, 8.1, 7.27], [0.09, 7.52, 7.28], [3.8, 12.24, 7.16], [1.04, 9.62, 7.16], [2.78, 10.69, 8.58], [0.02, 11.17, 8.58], [1.76, 6.64, 8.7], [4.52, 8.98, 8.7], [2.75, 8.08, 10.36], [5.52, 7.53, 10.36], [3.77, 12.05, 10.33], [1.01, 9.8, 10.33], [2.75, 10.64, 11.96], [5.51, 11.21, 11.96], [1.76, 6.64, 11.96], [4.53, 8.97, 11.96], [2.72, 8.12, 13.6], [5.49, 7.58, 13.65], [3.73, 12.06, 13.65], [0.97, 9.83, 13.65], [2.72, 10.67, 15.34], [5.5, 11.29, 15.34], [1.73, 6.68, 15.22], [4.45, 8.98, 15.27], [2.68, 8.01, 17.04], [5.45, 7.49, 16.99], [3.76, 12.27, 16.89], [0.97, 9.73, 16.9], [2.63, 10.73, 18.32], [5.38, 11.26, 18.3], [1.6, 6.35, 18.33], [4.38, 9.04, 18.4], [2.85, 14.34, 7.27], [0.09, 13.76, 7.28], [3.8, 18.48, 7.16], [1.04, 15.86, 7.16], [2.78, 16.93, 8.58], [0.02, 17.41, 8.58], [1.76, 12.88, 8.7], [4.52, 15.22, 8.7], [2.75, 14.33, 10.36], [5.52, 13.77, 10.36], [3.77, 18.3, 10.33], [1.01, 16.04, 10.33], [2.75, 16.89, 11.96], [5.51, 17.45, 11.96], [1.76, 12.88, 11.96], [4.53, 15.21, 11.96], [2.77, 14.29, 13.58], [5.52, 13.73, 13.56], [3.79, 18.32, 13.54], [0.99, 15.91, 13.55], [2.78, 16.8, 15.09], [0.01, 17.39, 15.11], [1.71, 13.04, 15.34], [4.56, 15.1, 15.32], [2.75, 14.4, 17.06], [5.5, 14.03, 17.29], [3.81, 18.25, 16.69], [1.1, 16.2, 16.93], [2.9, 16.96, 18.46], [0.14, 17.95, 18.36], [1.62, 12.86, 18.64], [4.92, 15.75, 18.83], [1.29, 11.58, 33.13], [5.48, 13.89, 31.61], [2.69, 13.92, 31.61], [4.05, 11.55, 31.61], [1.3, 11.57, 29.84], [4.07, 13.14, 29.32], [1.3, 14.72, 28.75], [2.69, 12.37, 27.06], [5.45, 12.37, 27.06], [4.07, 14.71, 27.05], [1.3, 14.7, 25.32], [1.32, 11.64, 24.82], [4.07, 13.18, 24.07], [5.51, 10.82, 22.62], [2.72, 10.87, 22.59], [1.29, 13.17, 22.55], [4.12, 13.07, 20.41], [1.18, 14.66, 20.22], [4.06, 6.9, 33.13], [2.71, 9.21, 31.61], [5.45, 9.24, 31.61], [1.29, 6.87, 31.61], [4.06, 6.89, 29.84], [1.3, 8.46, 29.32], [4.07, 10.03, 28.75], [5.45, 7.69, 27.06], [2.68, 7.69, 27.06], [1.3, 10.03, 27.05], [4.08, 10.04, 25.36], [4.08, 6.91, 24.85], [1.31, 8.5, 24.1], [2.69, 6.2, 22.63], [5.48, 6.22, 22.59], [4.06, 8.49, 22.63], [1.43, 8.74, 20.37], [4.18, 10.02, 20.5], [1.29, 2.21, 33.13], [5.48, 4.53, 31.61], [2.69, 4.56, 31.61], [4.05, 2.19, 31.61], [1.3, 2.21, 29.84], [4.07, 3.78, 29.32], [1.3, 5.35, 28.75], [2.69, 3.0, 27.06], [5.45, 3.01, 27.06], [4.07, 5.35, 27.05], [1.3, 5.36, 25.36], [1.28, 2.19, 24.82], [4.06, 3.81, 24.19], [5.41, 1.51, 22.55], [2.65, 1.52, 22.57], [1.29, 3.84, 22.66], [4.1, 4.0, 20.82], [1.39, 5.45, 20.45], [4.06, 16.26, 33.13], [2.71, 18.57, 31.61], [5.45, 18.61, 31.61], [1.29, 16.23, 31.61], [4.06, 16.26, 29.84], [1.3, 17.83, 29.32], [4.07, 0.67, 28.75], [5.45, 17.05, 27.06], [2.68, 17.05, 27.06], [1.3, 0.66, 27.05], [4.05, 0.66, 25.32], [4.05, 16.25, 24.78], [1.29, 17.83, 24.21], [2.67, 15.5, 22.48], [5.41, 15.52, 22.52], [4.0, 17.89, 22.56], [1.17, 17.85, 20.92], [3.91, 0.83, 20.21]], "largest_force_eV_per_A": 0.019}, "run_times": ["structure search with the learned potential PET-MAD and D3 (168 atoms): 339 s on 16 vCPUs (AMD EPYC).", "r²SCAN+rVV10 relaxation of a slab in our DFT code, 5 runs (72 to 168 atoms): 302 to 2,624 s each on 16 vCPUs (Intel Xeon).", "r²SCAN+rVV10 single point of a slab in our DFT code, 2 runs (168 atoms): 279 to 434 s each on 60 vCPUs (Intel Xeon).", "r²SCAN+rVV10 single point of a slab in our DFT code, 3 runs (72 to 168 atoms): 152 to 463 s each on 16 vCPUs (AMD EPYC).", "r²SCAN+rVV10 relaxation of a slab in our DFT code, 2 runs (72 atoms): 516 to 1,503 s each on 16 vCPUs (Intel Xeon).", "r²SCAN+rVV10 single point of a slab in our DFT code, 2 runs (72 atoms): 363 to 640 s each on 16 vCPUs (AMD EPYC, Intel Xeon)."]}